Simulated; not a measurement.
{"formula": "Tl2ReBr4Cl2", "space_group": "C2/m", "property": "relaxed structure and formation energy", "method": {"name": "r²SCAN+rVV10", "program": "our DFT code"}, "notes": ["A learned potential took the relaxation's first steps, and DFT finished it. No distortion of lower symmetry was looked for, except any that an order of spins or orbitals brings, so the crystal may be unstable against one.", "The values with spin–orbit coupling rest on a further run, with no atom moved and the spins started along c. All the others leave it out. In our tests on six compounds, our DFT code and VASP differed by 0.01 eV per atom on average in the coupling's effect on the formation energy.", "The hull is built from a list of measured and predicted phases of these elements, in the same method. Most of those were relaxed by a learned potential and then loosely by DFT, which in a few left the potential's cell as it was.", "In our tests the cohesive energies of 22 transition metals missed by 0.4 eV per atom on average, and a compound carries its elements' errors in proportion.", "Without spin–orbit coupling, which lowers free atoms of Tl, Pb, Bi and Po, the cohesive energy is too high.", "The formation energy is relative to hcp Tl, hcp Re, solid Br₂ and Cl₂ molecules.", "Our list of phases has no other structure of this formula, so none was compared.", "Its gap is called direct or indirect in the zone of the magnetic cell, which is twice as large as the crystal's primitive cell and folds its bands.", "Without a U, the gap in r²SCAN+rVV10 of a compound with moments on an open d shell can be several times too narrow.", "With spin–orbit coupling a gap in r²SCAN+rVV10 is usually too narrow, so it needn't be nearer the real one than the gap without.", "The magnetic orders were compared without spin–orbit coupling, which is strong on Re, and can change which is lowest.", "r²SCAN+rVV10 can choose the wrong magnetic order, or give one to a crystal that really has none."], "values": {"formation_energy_eV_per_atom": -0.87, "energy_above_hull_meV_per_atom": 0, "cohesive_energy_eV_per_atom": 3.23, "band_gap_eV": 1.47, "gap_is_direct": false, "least_direct_gap_eV": 1.75, "density_g_per_cm3": 6.4, "volume_Å3_per_atom": 28.41, "magnetic_order": "antiferromagnetic", "kind_of_order_is_decided_in_this_method": true, "net_moment_μB_per_formula_unit": 0.0, "formation_energy_with_spin_orbit_eV_per_atom": -0.82, "band_gap_with_spin_orbit_eV": 1.3, "dimensions_of_bonding": 3, "is_polar": false, "nearest_neighbours_Å": {"Re–Cl": 2.35, "Re–Br": 2.51, "Tl–Cl": 3.26}, "neighbours": {"Tl": "3 Cl (1 at 3.26 and 2 at 3.62 Å) and 8 Br (4 at 3.47, 2 at 3.58 and 2 at 3.62 Å) [1 more Cl at 4.12 Å]", "Re": "2 Cl at 2.35 Å and 4 Br at 2.51 Å [ReCl₂Br₄ octahedron]", "Br": "1 Re at 2.51 Å and 2 Tl at 3.47 Å", "Cl": "1 Re at 2.35 Å and 3 Tl (1 at 3.26 and 2 at 3.62 Å)"}, "lowest_mixture_of_other_formulas": [{"formula": "Tl2ReBr6", "space_group": "Fm-3m", "share_of_atoms": 0.667, "formation_energy_eV_per_atom": -0.724, "structure_is_from": "our own calculations"}, {"formula": "Tl2ReCl6", "space_group": "Fm-3m", "share_of_atoms": 0.333, "formation_energy_eV_per_atom": -1.159, "structure_is_from": "Alexandria"}], "energy_above_that_mixture_meV_per_atom": -1}, "structure": {"cell": {"a": 12.024, "b": 7.243, "c": 7.376, "beta": 127.24}, "sites": [["Tl", "4i", 0.2488, 0, 0.7277], ["Re", "2a", 0, 0, 0], ["Br", "8j", 0.0227, 0.2444, 0.7822], ["Cl", "4i", 0.2436, 0, 0.2805]], "relaxed_in": "r²SCAN+rVV10", "before_relaxation": {"source": "a calculated one from the Alexandria database", "space_group": "C2/m", "cell": {"a": 12.522, "b": 7.451, "c": 7.583, "beta": 126.74}, "sites": [["Tl", "4i", 0.2492, 0, 0.7373], ["Re", "2a", 0, 0, 0], ["Br", "8j", 0.03, 0.24, 0.7956], ["Cl", "4i", 0.2323, 0, 0.2836]]}}, "notes_on_the_results": {"notes": ["Through its 8 Br and 3 Cl, Tl shares faces with 4 Tl and 3 Re, edges with 2 Tl and 1 Re, and corners with 10 Tl. Through its 4 Br and 2 Cl, Re shares faces with 6 Tl, and edges with 2 Tl."], "on_the_method": {"known_error": "On compounds with a large volume per atom in our tests, it missed measured formation enthalpies by 0.06 eV per atom and volumes by 1.7% on average. Its competing phases and elements may have used any of our builds. Put on one zero, their energies agreed within 0.13 meV per atom in nine of ten, but about one magnetic run in fifty ended in another state."}}, "run_times": {"relaxation_and_ground_state": ["The learned potential PET-MAD, first guess at the structure, which DFT may not use (9 atoms): 11 s on 4 vCPUs (Intel Xeon).", "Our DFT code, r²SCAN+rVV10 single point, 9 runs: from 9 s (9 atoms, 3×3×3 k-mesh, light settings) to 19 s (18 atoms, 15 k-points, spin-polarised, light settings) on 4 vCPUs (Intel Xeon), summing to 2.0 min.", "Our DFT code, r²SCAN+rVV10 single point, 4 runs (18 atoms, spin-polarised, light settings): from 4 s (18 k-points) to 11 s (16 k-points) on 16 vCPUs, summing to 29 s.", "Our DFT code, r²SCAN+rVV10 relaxation, 3 runs (spin-polarised): from 5 s (9 atoms, 144 k-points, 2 steps) to 13 s (9 atoms, 45 k-points, 7 steps) on 16 vCPUs, summing to 29 s.", "Our DFT code, r²SCAN+rVV10 single point with band energies, 3 runs (18 atoms, spin-polarised): from 10 s (18 k-points, bands at 14 k-points) to 22 s (72 k-points, bands at 55 k-points) on 16 vCPUs, summing to 43 s.", "Our DFT code, r²SCAN+rVV10+SOC single point with band energies, 2 runs (18 atoms, 18 k-points): 39 s (bands at 14 k-points) and 42 s (with a search for the band edges over many further k-points) on 16 vCPUs (Intel Xeon).", "Together these used 57 vCPU-minutes."]}}